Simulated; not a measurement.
{"formula": "LuFe2", "space_group": "Fd-3m", "property": "relaxed structure and ground state", "method": {"name": "LDA", "program": "dft", "in_general": "The crystal is relaxed with density functional theory in a plane-wave PAW code, using LDA, the local density approximation, with spin. DFT starts from a learned potential's guess (PET-MAD or PET-OMat) where that lies near the starting structure, and from the starting structure too where the guess goes far. A few collinear magnetic orders are tried wherever a moment survives, and the relaxation keeps the starting symmetry unless such an order lowers it. All this is at 0 K, for perfectly ordered crystals, without zero-point energy, spin–orbit coupling, a Hubbard U or long-range dispersion forces.", "caveats": ["Its PAW files were made for PBE, and in tests two programs' LDA formation energies typically differed by 0.01 eV per atom, and by 0.02 in oxides."]}, "structure": {"origin_choice": 2, "cell": {"a": 6.897}, "sites": [["Lu", "8a", 0.125, 0.125, 0.125], ["Fe", "16d", 0.5, 0.5, 0.5]], "relaxed_in": "LDA", "starting_structure": "a calculated one from the Materials Project", "before_relaxation": {"space_group": "Fd-3m", "origin_choice": 2, "cell": {"a": 7.204}, "sites": [["Lu", "8a", 0.125, 0.125, 0.125], ["Fe", "16d", 0.5, 0.5, 0.5]]}}, "values": {"volume_Å3_per_atom": 13.67, "density_g_per_cm3": 11.61, "formation_energy_eV_per_atom": -0.135, "band_gap_eV": 0.0, "magnetic_order": "ferromagnetic", "net_spin_moment_μB_per_formula_unit": 2.46, "largest_atomic_spin_moment_μB": 1.39}, "notes_on_the_results": {"notes": ["Relaxed LuFe₂: space group Fd-3m, 6 atoms in the primitive cell, 13.67 Å³ per atom, 11.61 g/cm³", "Neighbours: Lu has 12 Fe at 2.86 Å and 4 Lu at 2.99 Å. Fe has 6 Fe at 2.44 Å and 6 Lu at 2.86 Å [icosahedron].", "Formation energy: −0.135 eV per atom, from hcp Lu (space group P6_3/mmc) and hcp Fe (space group P6_3/mmc; LDA puts this form 160 meV per atom lower than bcc Fe).", "Magnetism: ferromagnetic, with a net moment of 2.46 μB per formula unit (μ₀M = 0.700 T). The moments within atomic spheres, whose radii are about 0.4 of each atom's shortest bond and so grow with it, are Lu −0.15, Fe 1.39 μB.", "This is the lowest state found from 11 collinear starts. On the structure relaxed from parallel spins, rougher runs with fewer k-points give the states these energies in meV per Fe, by the share of Fe–Fe pairs that are opposed: parallel, 0; 1/4 at 2.44 Å and half at 4.88 Å (0.2 to 1.2 μB on Fe), +62; 1/3 at 2.44 Å and 2/3 at 4.88 Å (1.1 μB on Fe), +82; 2/3 at 2.44 Å and none at 4.88 Å (0.8 μB on Fe), +94. With each relaxed and with the full k-points, the best other state (1/4 at 2.44 Å and 3/8 at 4.88 Å) lies 37 meV per Fe higher. The list leaves out further states, from +108 up.", "Band gap (LDA): none, so it is a metal. The density of states at the Fermi level, averaged over about 0.1 eV, is 0.80 per eV per atom. Its spin polarisation is 13%, in favour of the majority spin."]}, "run_times": {"this_calculation": ["LDA single point, 15 runs: from 3 s (6 atoms, 5×5×5 k-mesh, spin-polarised) to 31 s (12 atoms, 500 k-points, spin-polarised) on 4 vCPUs, summing to 2.9 min.", "LDA relaxation (6 atoms, 432 k-points, spin-polarised, 6 steps): 7 s on 4 vCPUs (AMD EPYC).", "LDA relaxation, 2 runs (12 atoms, spin-polarised): 13 s (500 k-points, 5 steps) and 14 s (256 k-points, 6 steps) on 16 vCPUs (AMD EPYC).", "LDA single point, 3 runs (spin-polarised, light settings): from 12 s (6 atoms, 7×7×7 k-mesh) to 72 s (12 atoms, 256 k-points) on 4 vCPUs, summing to 1.8 min.", "LDA single point with band energies (6 atoms, 10×10×10 k-mesh, bands at 108 k-points, spin-polarised): 9 s on 4 vCPUs (AMD EPYC).", "Together these used 27 vCPU-minutes."]}}